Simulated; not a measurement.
{"formula": "Li3N", "space_group": "P6/mmm", "property": "a first look at the mean thermal expansion and, from orthorhombic up, each axis's", "method": {"name": "quasi-harmonic phonons in a learned potential, starting from the crystal as relaxed in r²SCAN", "program": "the learned potential PET-OMAD", "settings": {"potential": "PET-OMAD"}, "in_general": "The potential, not DFT, relaxes the crystal, whose phonons are calculated with it pulled and pushed. Grüneisen's relation gives the expansion, at the volume of 0 K. A potential's phonons can change erratically with strain. Which axis expands most is often wrong. The potential gives the forces and stresses. Our own scripts relax the crystal and take its compliance and force constants by finite differences, phonopy interpolates those, and the scripts sum over the modes."}, "caution": "Some of these results are doubtful; see the notes after them.", "structure": {"cell": {"a": 3.61, "c": 3.856}, "sites": [["Li", "1a", 0, 0, 0], ["Li", "2d", "1/3", "2/3", 0.5], ["N", "1b", 0, 0, 0.5]], "relaxed_in": "r²SCAN", "starting_structure": "a measured one from the Crystallography Open Database"}, "values": {"mean_linear_thermal_expansion_at_300_K_by_a_learned_potential_in_10⁻⁶/K": null, "mean_linear_thermal_expansion_from_300_to_1000_K_by_a_learned_potential_in_10⁻⁶/K": null, "mean_Grüneisen_parameter_at_300_K_by_a_learned_potential": null, "thermal_pressure_coefficient_at_300_K_by_a_learned_potential_in_MPa/K": null, "Reuss_bulk_modulus_at_300_K_by_a_learned_potential_in_GPa": null, "heat_capacity_at_constant_pressure_at_300_K_by_a_learned_potential_in_J/(K·mol_of_atoms)": null, "thermal_expansion_along_a_at_300_K_by_a_learned_potential_in_10⁻⁶/K": null, "thermal_expansion_along_b_at_300_K_by_a_learned_potential_in_10⁻⁶/K": null, "thermal_expansion_along_c_at_300_K_by_a_learned_potential_in_10⁻⁶/K": null}, "notes_on_the_results": {"notes": ["Thermal expansion, quasi-harmonic to first order, in the learned potential PET-OMAD, which learned PBEsol: not settled, since on a structure that the potential relaxed and DFT didn't, the crystal's phonons, averaged over its pulls and pushes, have an imaginary mode of 66i cm⁻¹ at q = (0.03, 0, 0.03), which has 100% of its kinetic energy on Li. It may be unstable, or turn so under a slight strain, but a potential can also invent such a mode. Here q is in the reciprocal axes of the conventional cell."]}, "run_times": {"this_calculation": ["The learned potential PET-OMAD, relaxation (4 atoms): 9 s on 4 vCPUs (Intel Xeon).", "The learned potential PET-OMAD, relaxation, and quasi-harmonic phonons in supercells (4-atom unit cell): 61 s on 4 vCPUs (Intel Xeon).", "Together these used 4.7 vCPU-minutes."]}}